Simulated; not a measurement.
{"material": "Tl on 6H-SiC(0001)", "family": "contacts to silicon carbide", "design": {"semiconductor": "6H-SiC", "face": "(0001)", "contact": "Tl"}, "name": "Tl on 6H-SiC(0001)", "semiconductor": "6H-SiC", "semiconductor_face": "(0001)", "contact": "Tl", "contact_structure": "hcp", "contact_space_group": "P6_3/mmc", "spin": "none, so any magnetic order is left out", "terminating_element": null, "segregated_element": null, "method": "Periodic cells of alternating semiconductor and contact, each with two interfaces and its own orientation of the contact, which takes the strain. The learned potential PET-MAD chose each cell's endings and arrangement. Our DFT code then relaxed all but the semiconductor's middle in r²SCAN (PAW, 480 eV). A barrier joins r²SCAN's Fermi level to the bulk's HSE06 band edges through the electrostatic potential in that middle, with spin–orbit coupling in the valence edge. It is the named face's, and the interface energy is the mean of that face's and the opposite one's. The interface energy is against the bulk semiconductor and the strained contact, whose strain energy is the learned potential's, at the chemical potentials given, which are in the middle of any range that is left free, and against the pure element for any added atoms. That with no reservoir has each cell at the potentials that favour it least, of those that the two crystals allow. A relaxation has settled once its forces are under 0.12 eV/Å and the next step promises under 0.03 eV, or once they are under 0.35 eV/Å and two steps have gained under 0.03 eV.", "check_against_measurements": {"summary": "This method failed its comparison with measurements on such contacts. Against 8 published barriers of cleanly laid or reacted contacts on bare 6H-SiC, it was 0.39 eV off (root mean square), and 0.18 eV too high on average. Seven more, on oxygen-covered 3C-SiC, were 0.71 eV too low. Over all 15, the difference between two contacts was 0.51 eV off, which is worse than the 0.41 eV of predicting none, and had the right sign in only 12 of 23 pairs that differ by 0.2 eV or more. Most compounds, and interface energies, are unchecked. The calculated gaps are 0.11 to 0.14 eV under the measured ones in Hara's thesis (Kyoto University). So these values are this method's, and aren't known to be a real contact's.", "properties": {}}, "notes": ["with one cell, the barrier is that of the arrangement found, and another search could give a different one", "on this polar face the barrier is rough, as the potential's slope in the semiconductor's middle is followed in a straight line to the face", "every interface is clean and at 0 K; the search lets the outer 3 to 4 Å of each crystal mix, which for a reactive metal can take up most or all of the contact, as that may be only 11 Å thick", "the search is short and can miss the lowest arrangement, and the barriers have no image lowering or band bending", "the k-mesh is shifted to leave out the zone's centre, so states at a band's very edge aren't sampled; a negative barrier means that the Fermi level lies in the band, and its size is rough", "VASP supplied the band edges' small steps from the k-mesh to the true extrema, and the spin–orbit shift", "the search could add or remove outer atoms, so the element that meets the contact needn't be the one that usually ends this face"], "electron_barrier_eV": 0.79, "hole_barrier_eV": 2.12, "hse06_band_gap_eV": 2.91, "interface_energy_J_per_m2": 2.36, "interface_energy_with_no_reservoir_J_per_m2": 2.36, "values_are": "means over the cells", "cells_without_a_result": 0, "barrier_standard_error_eV": 0.27, "barrier_standard_error_is": "from the 0.27 eV by which such a contact's cells usually scatter", "chemical_potentials_against_the_elements_eV": {"Si": -0.36, "C": -0.36, "Tl": 0.0}, "cells": [{"contact_face": "(0001)", "contact_strains_percent": [0.5, 0.5], "area_angstrom2": 32.8, "formula": "C36Si36Tl18", "electron_barrier_eV": 0.79, "hole_barrier_eV": 2.12, "interface_energy_J_per_m2": 2.36, "rough_electron_barrier_at_the_opposite_face_eV": 2.18, "k_mesh": [6, 6, 1], "largest_force_eV_per_angstrom": 0.093, "relaxation_settled": true, "thickest_mixed_layer_angstrom": 0.0, "contact_atoms": 18, "contact_atoms_over_3.6_angstrom_from_the_semiconductors": 12, "structure_from_the_learned_potential": {"lattice_angstrom": [[6.153, 0.0, 0.0], [-3.077, 5.329, 0.0], [1.221, 0.848, 39.861]], "species": ["Tl", "Tl", "Tl", "Tl", "Tl", "Tl", "C", "C", "C", "C", "Si", "Si", "Si", "Si", "C", "C", "C", "C", "Si", "Si", "Si", "Si", "C", "C", "C", "C", "Si", "Si", "Si", "Si", "C", "C", "C", "C", "Si", "Si", "Si", "Si", "C", "C", "C", "C", "Si", "Si", "Si", "Si", "C", "C", "C", "C", "Si", "Si", "Si", "Si", "C", "C", "C", "C", "Si", "Si", "Si", "Si", "C", "C", "C", "C", "Si", "Si", "Si", "Si", "C", "C", "C", "C", "Si", "Si", "Si", "Si", "Tl", "Tl", "Tl", "Tl", "Tl", "Tl", "Tl", "Tl", "Tl", "Tl", "Tl", "Tl"], "cartesian_positions_angstrom": [[4.582, 0.96, -15.58], [1.541, 2.739, -15.602], [-1.536, 4.532, -15.548], [3.089, 3.578, -12.696], [0.024, 1.816, -12.59], [0.007, 5.356, -12.44], [1.541, 0.886, -10.345], [-0.001, 3.553, -10.346], [3.076, 3.553, -10.342], [4.609, 0.885, -10.342], [-1.543, 4.437, -9.804], [3.075, 1.781, -9.801], [1.54, 4.437, -9.802], [-0.002, 1.773, -9.786], [-1.54, 4.44, -7.865], [3.075, 1.777, -7.864], [1.537, 4.439, -7.863], [-0.001, 1.775, -7.858], [3.075, -0.0, -7.252], [-0.001, -0.003, -7.249], [4.612, 2.665, -7.249], [1.538, 2.664, -7.248], [-0.001, -0.001, -5.342], [4.614, 2.664, -5.342], [3.076, -0.0, -5.343], [1.537, 2.664, -5.341], [1.538, 4.441, -4.73], [3.076, 1.776, -4.73], [-1.539, 4.44, -4.73], [-0.001, 1.776, -4.73], [1.538, 4.441, -2.831], [3.077, 1.776, -2.831], [-1.538, 4.441, -2.831], [0.0, 1.776, -2.831], [0.0, 3.553, -2.204], [1.538, 0.888, -2.204], [3.077, 3.553, -2.204], [4.615, 0.888, -2.204], [0.0, 3.553, -0.317], [1.538, 0.888, -0.317], [3.077, 3.553, -0.317], [4.615, 0.888, -0.317], [0.0, 0.0, 0.314], [4.615, 2.664, 0.314], [3.077, 0.0, 0.314], [1.538, 2.664, 0.314], [0.0, 0.0, 2.206], [4.615, 2.664, 2.206], [3.077, 0.0, 2.206], [1.538, 2.664, 2.206], [0.0, 3.553, 2.831], [1.538, 0.888, 2.831], [3.077, 3.553, 2.831], [4.615, 0.888, 2.831], [-0.001, 3.554, 4.725], [1.538, 0.892, 4.724], [3.076, 3.554, 4.726], [4.615, 0.889, 4.725], [1.537, 4.441, 5.347], [3.077, 1.777, 5.345], [-1.539, 4.444, 5.345], [-0.001, 1.777, 5.346], [-0.001, 1.776, 7.243], [3.079, 1.778, 7.243], [-1.539, 4.446, 7.242], [1.538, 4.435, 7.245], [-1.537, 2.669, 7.862], [0.002, 5.331, 7.865], [3.073, 5.331, 7.866], [1.538, 2.658, 7.869], [-1.538, 2.683, 9.759], [0.007, 5.331, 9.766], [3.061, 5.33, 9.766], [1.536, 2.644, 9.771], [-1.543, 4.459, 10.392], [1.534, 4.421, 10.395], [3.089, 1.778, 10.413], [-0.014, 1.776, 10.426], [4.537, 1.836, 12.981], [1.451, 0.123, 13.037], [1.455, 3.66, 13.099], [1.579, 1.865, 15.824], [-1.508, 3.619, 15.846], [4.645, 0.126, 15.907], [-0.294, 1.948, 18.696], [2.775, 3.734, 18.713], [2.762, 0.152, 18.718], [0.713, 0.171, 21.465], [3.786, 1.941, 21.42], [0.7, 3.718, 21.462]]}, "structure_relaxed_in_r2scan": {"lattice_angstrom": [[6.153, 0.0, 0.0], [-3.077, 5.329, 0.0], [1.277, 0.942, 39.697]], "species": ["Tl", "Tl", "Tl", "Tl", "Tl", "Tl", "C", "C", "C", "C", "Si", "Si", "Si", "Si", "C", "C", "C", "C", "Si", "Si", "Si", "Si", "C", "C", "C", "C", "Si", "Si", "Si", "Si", "C", "C", "C", "C", "Si", "Si", "Si", "Si", "C", "C", "C", "C", "Si", "Si", "Si", "Si", "C", "C", "C", "C", "Si", "Si", "Si", "Si", "C", "C", "C", "C", "Si", "Si", "Si", "Si", "C", "C", "C", "C", "Si", "Si", "Si", "Si", "C", "C", "C", "C", "Si", "Si", "Si", "Si", "Tl", "Tl", "Tl", "Tl", "Tl", "Tl", "Tl", "Tl", "Tl", "Tl", "Tl", "Tl"], "cartesian_positions_angstrom": [[4.598, 0.944, -15.555], [1.57, 2.714, -15.536], [-1.498, 4.546, -15.455], [3.102, 3.574, -12.671], [0.031, 1.784, -12.559], [0.025, 5.344, -12.401], [1.537, 0.892, -10.359], [-0.002, 3.563, -10.358], [3.075, 3.556, -10.344], [4.608, 0.889, -10.352], [-1.544, 4.444, -9.791], [3.072, 1.785, -9.789], [1.54, 4.44, -9.788], [-0.004, 1.782, -9.766], [-1.541, 4.444, -7.872], [3.074, 1.781, -7.872], [1.539, 4.443, -7.871], [-0.002, 1.78, -7.864], [3.076, 0.003, -7.252], [-0.001, 0.0, -7.247], [4.611, 2.669, -7.247], [1.539, 2.669, -7.246], [-0.001, 0.002, -5.345], [4.614, 2.667, -5.344], [3.076, 0.002, -5.348], [1.538, 2.666, -5.344], [1.537, 4.442, -4.726], [3.076, 1.777, -4.726], [-1.539, 4.443, -4.725], [-0.001, 1.778, -4.725], [1.538, 4.441, -2.831], [3.077, 1.776, -2.831], [-1.538, 4.441, -2.831], [0.0, 1.776, -2.831], [0.0, 3.553, -2.204], [1.538, 0.888, -2.204], [3.077, 3.553, -2.204], [4.615, 0.888, -2.204], [0.0, 3.553, -0.317], [1.538, 0.888, -0.317], [3.077, 3.553, -0.317], [4.615, 0.888, -0.317], [0.0, 0.0, 0.314], [4.615, 2.664, 0.314], [3.077, 0.0, 0.314], [1.538, 2.664, 0.314], [0.0, 0.0, 2.206], [4.615, 2.664, 2.206], [3.077, 0.0, 2.206], [1.538, 2.664, 2.206], [0.0, 3.553, 2.831], [1.538, 0.888, 2.831], [3.077, 3.553, 2.831], [4.615, 0.888, 2.831], [-0.001, 3.553, 4.73], [1.538, 0.89, 4.729], [3.077, 3.553, 4.73], [4.615, 0.888, 4.731], [1.538, 4.439, 5.351], [3.077, 1.777, 5.351], [-1.539, 4.444, 5.35], [-0.0, 1.777, 5.351], [-0.002, 1.778, 7.252], [3.079, 1.778, 7.252], [-1.54, 4.45, 7.25], [1.536, 4.436, 7.254], [-1.537, 2.675, 7.872], [0.003, 5.332, 7.876], [3.07, 5.331, 7.877], [1.538, 2.657, 7.882], [-1.535, 2.69, 9.779], [0.008, 5.337, 9.792], [3.061, 5.335, 9.793], [1.539, 2.65, 9.802], [-1.542, 4.468, 10.402], [1.533, 4.428, 10.41], [3.098, 1.785, 10.433], [-0.015, 1.782, 10.445], [4.539, 1.855, 12.965], [1.479, 0.069, 13.026], [1.464, 3.688, 13.081], [1.623, 1.858, 15.716], [-1.48, 3.618, 15.749], [4.67, 0.14, 15.78], [-0.274, 1.942, 18.596], [2.79, 3.768, 18.61], [2.791, 0.145, 18.629], [0.662, 0.091, 21.418], [3.683, 1.866, 21.354], [0.622, 3.683, 21.422]]}}], "run_times": ["structure search with the learned potential PET-MAD (90 atoms): 302 s on 16 vCPUs (Intel Xeon).", "r²SCAN relaxation in our DFT code (90 atoms): 92 s on 16 vCPUs (AMD EPYC).", "r²SCAN single point in our DFT code (90 atoms): 168 s on 16 vCPUs (AMD EPYC)."]}